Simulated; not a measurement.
{"formula": "La2Hf2O7", "space_group": "Fd-3m", "property": "the optical frequencies, with the atoms that move in each", "method": {"name": "lattice dynamics at Γ, starting from the crystal as relaxed in PBE0", "program": "our DFT code", "run_in": "PBE0", "as_run": ["Our DFT code calculated the vibrations at Γ by perturbation theory in PBE0, for the relaxed crystal. The force constants come from a coarser k-mesh than usual, and are corrected by the change that r²SCAN shows between the two."], "in_general": "The harmonic frequencies at the zone centre of the primitive cell are calculated in the ground state's own method and magnetic order, for a metal or an insulator. They leave out the longitudinal shift, anharmonicity and the rest of the zone, so they can't show that a crystal is stable. Against 15 or more crystals' measurements, r²SCAN's and HSE06's highest frequency was typically 2 or 3% off, more if soft. Our DFT code gives the force constants, or VASP the forces on displaced atoms, from which our own scripts take them. The scripts impose the crystal's symmetry and the acoustic sum rule, and find the modes."}, "notes": ["Our DFT code calculated the vibrations at Γ by perturbation theory in PBE0, for the relaxed crystal. The force constants come from a coarser k-mesh than usual, and are corrected by the change that r²SCAN shows between the two."], "values": {"lowest_optical_vibration_at_Γ_in_cm⁻¹": 47, "highest_vibration_at_Γ_without_the_longitudinal_shift_in_cm⁻¹": 762}, "structure": {"origin_choice": 2, "cell": {"a": 10.765}, "sites": [["La", "16c", 0, 0, 0], ["Hf", "16d", 0.5, 0.5, 0.5], ["O", "8a", 0.125, 0.125, 0.125], ["O", "48f", 0.4197, 0.125, 0.125]], "relaxed_in": "PBE0", "starting_structure": "a calculated one from the Materials Project"}, "notes_on_the_results": {"notes": ["Optical vibrations at Γ in cm⁻¹, each with the element that has the largest share of its kinetic energy: 47 (×3, 98% La), 86 (×3, 49% La), 89 (×2, 70% La), 107 (×3, 96% Hf), 129 (×2, 49% O), 134 (×3, 84% La), 167 (×3, 64% Hf), 206 (91% Hf), 241 (×3, 98% O), 246 (×3, 100% O), 265 (85% La), 279 (×3, 98% O), 292 (×3, 56% O), 301 (×3, 100% O), 316 (×2, 100% O), 322 (×2, 50% O), 356 (×3, 92% O), 370 (87% O), 395 (×3, 100% O), 497 (100% O), 500 (×3, 96% O), 521 (×3, 100% O), 567 (×3, 99% O), 579 (×3, 100% O), 762 (×3, 100% O). In a polar crystal these are the transverse frequencies.", "Each element's frequency in cm⁻¹, if one of its atoms moved in every primitive cell, all in step, with the other atoms held, as a root mean square over sites and directions: La 145, Hf 176 and O 430. The root mean square of all the frequencies at Γ, with the three acoustic ones as zero, is 357 cm⁻¹."]}, "run_times": {"this_calculation": ["Our DFT code, PBE0 DFPT Γ-point phonons with their ground state (22 atoms, 16 k-points): 8.2 min on 16 vCPUs (AMD EPYC).", "Our DFT code, r²SCAN DFPT Γ-point phonons with their ground state, 2 runs (22 atoms): 20 s (16 k-points) and 28 s (3×3×3 k-mesh) on 16 vCPUs (AMD EPYC).", "Together these used 2.4 vCPU-hours."]}}